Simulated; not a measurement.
{"formula": "Ti2CAs", "space_group": "P6_3/mmc", "property": "relaxed structure and formation energy", "method": {"name": "r²SCAN", "program": "dft", "known_error": "On compounds other than oxides and halides in our tests, it missed measured formation enthalpies by 0.06 eV per atom and volumes by 1.6% on average. Its competing phases and elements may have used any of our builds. Put on one zero, their energies agreed within 0.13 meV per atom in nine of ten, but about one magnetic run in fifty ended in another state."}, "notes": ["A learned potential took the relaxation's first steps, and DFT finished it. No distortion of lower symmetry was looked for, except any that an order of spins or orbitals brings, so the crystal may be unstable against one.", "The hull is built from a list of measured and predicted phases of these elements, in the same method. Most of those were relaxed by a learned potential and then loosely by DFT, which in a few left the potential's cell as it was.", "In our tests the cohesive energies of 22 transition metals missed by 0.4 eV per atom on average, and a compound carries its elements' errors in proportion.", "The states at the Fermi level are averaged over about 0.1 eV.", "Our list of phases has no other structure of this formula, so none was compared."], "structure": {"cell": {"a": 3.204, "c": 11.931}, "sites": [["Ti", "4f", "1/3", "2/3", 0.5951], ["C", "2a", 0, 0, 0], ["As", "2c", "1/3", "2/3", 0.25]], "relaxed_in": "r²SCAN", "before_relaxation": {"source": "a calculated one, made by putting other elements into a structure from the Materials Project or the Crystallography Open Database and relaxing it with the learned potential PET-OMat", "space_group": "P6_3/mmc", "cell": {"a": 3.208, "c": 11.995}, "sites": [["Ti", "4f", "1/3", "2/3", 0.5951], ["C", "2a", 0, 0, 0], ["As", "2c", "1/3", "2/3", 0.25]]}}, "values": {"formation_energy_eV_per_atom": -1.01, "energy_above_hull_meV_per_atom": 14, "cohesive_energy_eV_per_atom": 5.97, "band_gap_eV": 0.0, "states_at_fermi_level_per_eV_per_atom": 0.64, "unenhanced_sommerfeld_coefficient_mJ_per_K2_per_mol_of_atoms": 1.51, "density_g_per_cm3": 5.72, "volume_Å3_per_atom": 13.26, "magnetic_order": "none", "dimensions_of_bonding": 3, "is_polar": false, "nearest_neighbours_Å": {"Ti–C": 2.17, "Ti–As": 2.61}, "neighbours": {"Ti": "3 C at 2.17 Å, 3 As at 2.61 Å and 9 Ti (3 at 2.93 and 6 at 3.20 Å) [TiC₃As₃ octahedron, angles 76 to 95°]", "C": "6 Ti at 2.17 Å", "As": "6 Ti at 2.61 Å"}, "lowest_mixture_of_other_formulas": [{"formula": "Ti3C2As", "space_group": "P6_3/mmc", "share_of_atoms": 0.75, "formation_energy_eV_per_atom": -1.012, "structure_is_from": "OQMD"}, {"formula": "TiAs", "space_group": "P6_3/mmc", "share_of_atoms": 0.25, "formation_energy_eV_per_atom": -1.06, "structure_is_from": "the Materials Project"}], "energy_above_that_mixture_meV_per_atom": 14}, "notes_on_the_results": {"notes": ["Through its 3 C and 3 As, Ti shares a face with 1 Ti, edges with 9 Ti, and corners with 9 Ti (Ti–C/As–Ti 139 to 180°).", "The formation energy is relative to ω-Ti (lower in r²SCAN than its usual form), graphite and black As (not its usual form).", "The relaxed crystal is itself among the listed phases, one from Alexandria.", "No lower state came from starting with parallel or opposed spins."]}, "run_times": {"relaxation_and_ground_state": ["The learned potential PET-MAD, first guess at the structure, which DFT may not use (8 atoms): 11 s on 4 vCPUs (Intel Xeon).", "r²SCAN single point, 10 runs (8 atoms): from 4 s (363 k-points, light settings) to 13 s (363 k-points, spin-polarised, light settings) on 4 vCPUs, summing to 78 s.", "r²SCAN single point, 2 runs (16 atoms, 216 k-points, spin-polarised, light settings): 15 s each on 16 vCPUs (Intel Xeon).", "r²SCAN relaxation (8 atoms, 576 k-points, 6 steps): 16 s on 4 vCPUs (Intel Xeon 6975P-C).", "r²SCAN single point with band energies (8 atoms, 576 k-points, bands at 184 k-points): 15 s on 4 vCPUs (Intel Xeon 6975P-C).", "Together these used 16 vCPU-minutes."]}}